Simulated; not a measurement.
{"material": "amorphous SiO₂/largely crystalline HfO₂ with an oxide layer of 75% Ga and 25% Te", "family": "dipole layers between amorphous silica and largely crystalline hafnia", "design": {"dopant": "Te", "codopant": "Ga", "share": 75}, "added_cations_1e14_per_cm2": {"Ga": 5.44, "Te": 1.81}, "method": "Learned potentials made this structure. NEP89 quenched the two films, and PET-MAD relaxed them, and then, with every mass set to 25 u, melted the middle of the stack at 5000 K, held it at 3200 K for 4.5 ps, cooled it to 1400 K in 9 ps and then to 100 K, and relaxed it. r²SCAN at 500 eV (PAW, Γ point, dipole correction) then relaxed it for up to 12 steps, towards 0.12 eV/Å. Atoms tagged 0 stayed where the potentials put them, and those tagged 2 moved as one body. The undoped stacks' and crystalline oxides' values were calculated beforehand in the DFT code, with the same PAW files. A threshold shift is the vacuum step of a blank, which is the same stack with a layer of HfO₂, less this stack's.", "check_against_measurements": "This method missed its check: for six elements, differences between mean shifts were 0.32 V off, where 0.25 was allowed and predicting no change gives 0.44. That supports a large change's direction, and not its size. The other quantities are unchecked. No measured shift was compared for Ga. No measured shift was compared for Te.", "limits": "There is no silicon channel, gate metal or fixed charge, and the layer was put at the interface by hand. The potentials have no explicit long-range electrostatics. PET-MAD's energies favour large dipoles more than r²SCAN's do, so it probably exaggerates differences between layers. The slab's free faces can set its gap. The melt's height is fixed by an assumed volume for each oxide, which the added thickness mostly repeats.", "note": "This is one small glass. Its step scatters from glass to glass by 0.6 to 1.2 V, depending on the layer, so only the mean of many is a prediction. A state's shares are as the DFT code divides it among the atoms, and another division would give other shares.", "zero_of_the_shifts": "The blank only adds HfO₂ to HfO₂, which should shift nothing, yet its vacuum step lies 0.26 ± 0.05 V from that of the stack with no layer, for an unknown cause. So the zero of these shifts is unsure by about that much, and those from the blank were mostly more negative than the measured ones. This layer's mean shift is negative from the blank and positive from the stack with no layer, so the calculation doesn't show which way it moves a threshold.", "threshold_shift_of_all_cells_V": {"mean": -0.071, "standard_error": 0.067, "cells": 128, "mean_from_the_stack_with_no_layer": 0.193}, "r2SCAN": {"vacuum_step_hafnia_less_silica_eV": -0.871, "slab_gap_eV": 3.541, "highest_filled_state_shares": {"O": 0.95, "Si": 0.0, "Hf": 0.05, "Ga": 0.0, "Te": 0.0}, "lowest_empty_state_shares": {"O": 0.46, "Si": 0.01, "Hf": 0.08, "Ga": 0.05, "Te": 0.41}, "threshold_shift_V": -1.128, "largest_force_left_eV_per_angstrom": 0.214, "dopants": {"Ga": {"effective_coordination_number": 4.28, "oxygen_bond_angstrom": 1.873, "share_of_its_oxygens_on_Si": 0.27, "share_of_its_oxygens_on_Hf": 0.59}, "Te": {"effective_coordination_number": 2.99, "oxygen_bond_angstrom": 1.886, "share_of_its_oxygens_on_Si": 0.0, "share_of_its_oxygens_on_Hf": 0.33}}, "Si_O_Si_bridges": 45, "oxygens_on_one_Si": 6, "O_O_bonds": 0}, "HSE06_on_that_structure": {"vacuum_step_hafnia_less_silica_eV": -0.914, "slab_gap_eV": 4.602}, "structure_from_the_learned_potentials": {"cell_angstrom": [10.5, 10.5, 29.0], "elements": "O O O O Si O O Si O O O Si O O Si O O Si O O O O O O O O O O Si O Si O Si O O Si O Si O O O O Si O Si O O Si O O Si Si Si O O Si O O O O O Si Si O Si Si O Si Si Si O O O O O O O O O O O Hf Hf O Hf Hf O O O O O O O O O O O O O Hf O Hf O Hf O O O Hf O O O O Hf O O O O O Hf O Hf O Hf Hf Hf Hf Hf Hf Hf Hf O O O Hf Hf O O Hf O O O Hf O Hf O Ga O O O O O Ga Ga O Te O Ga O O O Ga Ga O O Te", "tags": "101111010100111100110011010010011000100010010101010101110000000101001001112111112221212111222121222222121211122211112212112111112122122222221112111111111111111111111", "positions_angstrom": [[1.279, 2.016, 9.863], [8.316, 8.392, 5.479], [5.37, 3.89, 11.663], [0.569, 9.004, 12.798], [1.501, 2.209, 11.454], [8.628, 4.578, 12.232], [6.318, 6.711, 5.3], [4.422, 2.593, 11.457], [1.421, 1.264, 5.554], [6.322, 0.384, 10.229], [6.534, 1.057, 5.979], [5.37, 5.598, 5.992], [3.72, 10.16, 10.053], [4.427, 5.304, 9.732], [6.763, 9.472, 10.848], [0.217, 2.963, 12.063], [9.181, 1.003, 5.621], [1.27, 0.757, 8.851], [7.399, 9.926, 12.303], [8.25, 2.037, 12.009], [0.269, 9.429, 5.755], [5.67, 9.144, 5.787], [8.804, 7.139, 12.615], [3.495, 7.583, 9.067], [2.613, 5.385, 7.595], [6.727, 6.039, 11.179], [7.86, 4.992, 8.157], [8.038, 2.604, 7.337], [5.199, 5.446, 11.179], [3.978, 0.631, 5.755], [2.709, 4.539, 6.211], [9.172, 6.131, 10.151], [3.836, 8.568, 10.335], [3.137, 3.019, 6.508], [5.168, 0.045, 8.053], [8.206, 8.943, 8.379], [1.098, 9.919, 9.824], [0.126, 0.5, 6.138], [1.202, 4.577, 5.619], [2.591, 0.856, 7.924], [2.862, 2.989, 11.766], [9.595, 8.329, 7.801], [6.825, 8.054, 6.062], [5.45, 8.488, 10.82], [2.78, 1.459, 6.424], [4.496, 2.135, 9.883], [8.992, 4.563, 5.817], [8.315, 6.051, 11.552], [10.44, 6.802, 5.827], [7.898, 6.532, 17.494], [10.389, 5.257, 6.3], [0.701, 9.926, 11.423], [3.793, 6.082, 8.436], [9.916, 6.894, 15.375], [9.294, 3.569, 9.905], [8.637, 0.496, 12.435], [3.939, 5.173, 5.323], [8.042, 10.459, 7.814], [7.034, 8.044, 7.691], [0.086, 0.824, 7.75], [4.993, 6.322, 7.393], [9.786, 8.22, 6.185], [7.77, 4.099, 6.807], [7.972, 8.838, 9.967], [9.235, 4.966, 9.026], [4.895, 0.619, 9.511], [6.305, 4.276, 6.149], [5.329, 0.082, 6.43], [9.221, 3.262, 11.502], [7.97, 1.132, 6.702], [10.423, 5.112, 7.934], [2.752, 8.347, 11.491], [2.843, 3.236, 16.835], [9.598, 3.96, 19.984], [5.687, 7.076, 23.645], [0.693, 2.319, 18.509], [4.409, 3.189, 19.962], [4.064, 5.752, 16.908], [7.434, 2.402, 19.44], [4.354, 6.204, 12.294], [8.449, 1.824, 21.883], [1.729, 8.821, 23.272], [4.316, 0.073, 22.172], [5.876, 5.17, 18.518], [9.563, 3.574, 22.172], [5.975, 6.558, 16.787], [5.728, 5.319, 21.689], [6.956, 5.011, 15.451], [9.577, 6.81, 19.878], [4.492, 10.479, 20.004], [8.129, 7.07, 23.698], [2.877, 0.072, 23.696], [3.2, 5.323, 21.884], [5.422, 10.358, 14.884], [0.436, 7.074, 23.644], [9.742, 3.545, 15.408], [5.687, 3.572, 23.647], [0.479, 8.82, 21.687], [2.877, 3.572, 23.7], [1.729, 5.322, 23.272], [8.128, 0.072, 23.696], [6.981, 8.821, 23.273], [4.07, 7.3, 20.039], [1.73, 1.82, 23.272], [0.183, 4.911, 17.476], [0.478, 5.323, 21.685], [8.745, 1.476, 17.348], [0.534, 5.423, 19.427], [7.1, 7.418, 19.757], [3.2, 1.823, 21.883], [8.451, 8.821, 21.883], [8.449, 5.323, 21.882], [9.057, 5.239, 16.24], [1.201, 8.984, 15.584], [2.553, 5.159, 19.07], [7.319, 2.262, 15.4], [8.128, 3.574, 23.699], [5.727, 1.814, 21.69], [3.194, 6.952, 18.301], [0.477, 1.813, 21.688], [1.138, 10.479, 14.407], [9.415, 8.913, 17.611], [6.98, 1.82, 23.274], [8.661, 8.848, 19.339], [5.527, 8.738, 19.589], [4.125, 3.983, 18.12], [0.953, 3.022, 16.754], [7.666, 5.458, 19.329], [4.314, 3.573, 22.176], [5.626, 1.605, 19.623], [2.877, 7.072, 23.697], [5.728, 8.82, 21.689], [1.256, 7.295, 18.124], [9.566, 0.073, 22.17], [6.98, 5.322, 23.274], [3.2, 8.822, 21.882], [0.437, 3.574, 23.641], [4.315, 7.074, 22.173], [5.687, 0.073, 23.645], [0.436, 0.072, 23.644], [3.59, 8.131, 14.271], [9.437, 1.896, 19.277], [0.461, 1.302, 15.771], [9.566, 7.073, 22.17], [4.918, 1.468, 12.487], [7.237, 2.591, 17.401], [1.537, 0.69, 12.14], [9.31, 0.536, 13.934], [4.944, 8.061, 17.734], [5.43, 2.364, 17.689], [4.88, 3.098, 14.795], [0.203, 8.037, 16.724], [2.853, 7.098, 12.855], [9.542, 0.055, 20.042], [5.346, 8.733, 13.921], [1.335, 6.254, 13.226], [10.4, 7.264, 13.523], [9.696, 0.047, 11.304], [8.179, 4.136, 17.747], [2.784, 0.887, 14.573], [9.152, 1.682, 15.467], [4.457, 1.317, 14.265], [6.24, 7.696, 15.204], [7.001, 10.043, 19.156], [6.572, 3.592, 14.198]]}, "structure_after_r2SCAN": {"cell_angstrom": [10.5, 10.5, 29.0], "elements": "O O O O Si O O Si O O O Si O O Si O O Si O O O O O O O O O O Si O Si O Si O O Si O Si O O O O Si O Si O O Si O O Si Si Si O O Si O O O O O Si Si O Si Si O Si Si Si O O O O O O O O O O O Hf Hf O Hf Hf O O O O O O O O O O O O O Hf O Hf O Hf O O O Hf O O O O Hf O O O O O Hf O Hf O Hf Hf Hf Hf Hf Hf Hf Hf O O O Hf Hf O O Hf O O O Hf O Hf O Ga O O O O O Ga Ga O Te O Ga O O O Ga Ga O O Te", "tags": "101111010100111100110011010010011000100010010101010101110000000101001001112111112221212111222121222222121211122211112212112111112122122222221112111111111111111111111", "positions_angstrom": [[1.263, 2.023, 9.848], [8.316, 8.392, 5.479], [5.364, 3.766, 11.572], [0.463, 8.942, 12.498], [1.432, 2.227, 11.442], [8.586, 4.578, 12.258], [6.318, 6.711, 5.3], [4.354, 2.509, 11.452], [1.421, 1.264, 5.554], [6.276, 0.339, 10.227], [6.534, 1.057, 5.979], [5.37, 5.598, 5.992], [3.693, 10.067, 10.065], [4.417, 5.295, 9.732], [6.734, 9.417, 10.816], [0.16, 2.99, 12.044], [9.181, 1.003, 5.621], [1.27, 0.757, 8.851], [7.344, 9.892, 12.263], [8.158, 2.063, 11.975], [0.269, 9.429, 5.755], [5.67, 9.144, 5.787], [8.763, 7.147, 12.62], [3.45, 7.557, 9.071], [2.613, 5.385, 7.595], [6.712, 5.973, 11.161], [7.86, 4.992, 8.157], [8.038, 2.604, 7.337], [5.2, 5.35, 11.177], [3.978, 0.631, 5.755], [2.709, 4.539, 6.211], [9.167, 6.119, 10.164], [3.847, 8.48, 10.368], [3.137, 3.019, 6.508], [5.168, 0.045, 8.053], [8.206, 8.943, 8.379], [1.082, 9.901, 9.763], [0.126, 0.5, 6.138], [1.202, 4.577, 5.619], [2.591, 0.856, 7.924], [2.813, 2.954, 11.794], [9.595, 8.329, 7.801], [6.825, 8.054, 6.062], [5.473, 8.395, 10.76], [2.78, 1.459, 6.424], [4.386, 2.047, 9.886], [8.992, 4.563, 5.817], [8.296, 6.047, 11.565], [10.44, 6.802, 5.827], [7.609, 6.208, 17.415], [10.389, 5.257, 6.3], [0.532, 9.98, 11.286], [3.793, 6.082, 8.436], [9.678, 6.478, 15.324], [9.258, 3.567, 9.899], [8.533, 0.504, 12.304], [3.939, 5.173, 5.323], [8.042, 10.459, 7.814], [7.034, 8.044, 7.691], [0.086, 0.824, 7.75], [4.993, 6.322, 7.393], [9.786, 8.22, 6.185], [7.77, 4.099, 6.807], [7.975, 8.817, 9.959], [9.235, 4.966, 9.026], [4.841, 0.55, 9.517], [6.305, 4.276, 6.149], [5.329, 0.082, 6.43], [9.158, 3.28, 11.497], [7.97, 1.132, 6.702], [10.423, 5.112, 7.934], [2.917, 8.204, 11.615], [2.604, 2.868, 16.663], [9.301, 3.548, 19.876], [5.338, 6.682, 23.499], [0.468, 2.005, 18.435], [4.104, 2.801, 19.802], [3.827, 5.377, 16.718], [7.18, 1.931, 19.298], [4.364, 5.986, 12.374], [8.101, 1.43, 21.737], [1.381, 8.427, 23.125], [3.967, -0.321, 22.026], [5.554, 4.867, 18.411], [9.215, 3.181, 22.026], [5.71, 6.229, 16.634], [5.379, 4.925, 21.543], [6.709, 4.736, 15.318], [9.306, 6.417, 19.709], [4.192, 10.105, 19.864], [7.78, 6.677, 23.551], [2.528, -0.322, 23.55], [2.852, 4.929, 21.738], [5.326, 10.148, 14.879], [0.088, 6.68, 23.497], [9.538, 3.246, 15.305], [5.338, 3.178, 23.501], [0.131, 8.427, 21.54], [2.529, 3.178, 23.553], [1.38, 4.928, 23.125], [7.78, -0.322, 23.549], [6.633, 8.427, 23.126], [3.741, 6.941, 19.886], [1.381, 1.426, 23.125], [-0.128, 4.574, 17.422], [0.129, 4.929, 21.539], [8.569, 1.159, 17.224], [0.236, 4.987, 19.366], [6.797, 7.054, 19.667], [2.852, 1.43, 21.737], [8.103, 8.428, 21.736], [8.1, 4.929, 21.735], [8.785, 4.902, 16.163], [0.572, 8.563, 15.031], [2.246, 4.791, 18.877], [7.134, 1.963, 15.28], [7.78, 3.18, 23.553], [5.379, 1.42, 21.543], [2.925, 6.573, 18.114], [0.128, 1.419, 21.541], [0.928, 10.309, 14.186], [9.172, 8.634, 17.456], [6.632, 1.426, 23.127], [8.358, 8.475, 19.156], [5.215, 8.364, 19.448], [3.881, 3.622, 17.96], [0.721, 2.731, 16.685], [7.341, 5.128, 19.218], [3.966, 3.18, 22.029], [5.338, 1.214, 19.48], [2.529, 6.678, 23.551], [5.38, 8.426, 21.543], [1.068, 7.087, 17.835], [9.217, -0.321, 22.024], [6.632, 4.928, 23.127], [2.852, 8.428, 21.736], [0.088, 3.18, 23.495], [3.967, 6.68, 22.026], [5.339, -0.321, 23.499], [0.088, -0.321, 23.497], [3.605, 7.795, 14.401], [9.219, 1.508, 19.184], [0.324, 1.002, 15.683], [9.217, 6.679, 22.024], [4.831, 1.384, 12.495], [7.004, 2.2, 17.307], [1.381, 0.699, 12.09], [9.25, 0.448, 13.766], [4.659, 7.692, 17.591], [5.183, 2.008, 17.551], [4.692, 2.847, 14.779], [-0.091, 7.726, 16.544], [2.845, 6.892, 12.903], [9.223, -0.351, 19.902], [5.289, 8.509, 13.952], [1.252, 6.186, 13.205], [10.352, 7.234, 13.602], [9.569, 0.16, 11.111], [7.842, 3.794, 17.651], [2.69, 0.396, 14.48], [8.986, 1.417, 15.382], [4.303, 1.065, 14.257], [6.237, 7.537, 15.228], [6.69, 9.642, 18.953], [6.37, 3.293, 14.114]]}, "run_times": ["melt and quench of 2 cells with the learned potential PET-MAD, 64 runs (165 atoms): 2,039 to 6,008 s each on 4 vCPUs (AMD EPYC, Intel Xeon).", "r²SCAN relaxation, 128 runs (165 atoms): 120 to 684 s each on 16 vCPUs (AMD EPYC, Intel Xeon).", "HSE06 single point, 4 runs (165 atoms): 611 to 783 s each on 16 vCPUs (AMD EPYC)."]}